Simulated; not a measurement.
{"formula": "Ca4Pd4Si3", "space_group": "C2/c", "property": "electron–phonon coupling and superconductivity", "method": {"name": "Harmonic phonons and their coupling to the electrons by linear response in PBEsol, without spin–orbit coupling, and then the isotropic Eliashberg equations, with an assumed μ* of 0.13, the conventional value (arXiv:cond-mat/9604124), which we take at the phonons' root mean square energy", "program": "dft", "known_error": "In our tests on 33 superconductors, which were without spin–orbit coupling, it missed the measured transition temperatures by a factor of about two on average, and 19 values of λ that are inferred from experiment by a factor of 1.4."}, "notes": ["The mesh of phonons stands for a supercell 13 Å wide. The electrons' smearing of 0.4 eV, with which the phonons were calculated, can hide a weak charge-density wave. For the sums over the Fermi surface, the phonons and their coupling were interpolated onto a much denser mesh.", "With an eighth of the points on the mesh for the Fermi surface, λ comes out within 1%, and the transition within 0.1 K. The full mesh's density of states is within 3% of the converged one. The phonons' own mesh wasn't refined. At q = (0.5, 0.5, 0), q = (0.5, 0.5, −0.5), q = (1, 0, 0) and q = (1, 0, −0.5) in the reciprocal axes of the cell that is given, where a distortion would double the primitive cell, the phonons are merely interpolated, so an instability there could be missed.", "A transition temperature of zero means that none was found down to 0.1 K.", "Our own script gets the gap at 0 K, which is Δ and not 2Δ, from the isotropic transition by Mitrović's fit, the coherence length from that gap, and the penetration depth from λ and the plasma energy, as means over directions for a crystal without defects.", "It's in PBEsol since the DFT code's linear response in r²SCAN, as we've set it up, could have outlasted the time that we give a run."], "caution": "Some of these results are doubtful; see the notes after them.", "values": {"electron_phonon_coupling_lambda": 0.37, "lambda_by_the_element_that_moves": {"Ca": 0.1, "Pd": 0.19, "Si": 0.08}, "three_lowest_branches_share_of_lambda_percent": 9, "most_strongly_coupled_share_of_the_zone_that_gives_half_of_lambda_percent": 45, "superconducting_temperature_K": 0.14, "superconducting_temperature_at_other_mu_star_K": {"0.10": 0.41, "0.16": 0}, "superconducting_temperature_anisotropic_K": 0.17, "superconducting_temperature_by_mcmillans_formula_K": 0.17, "superconducting_temperature_by_allen_and_dynes_formula_K": 0.17, "superconducting_gap_meV": 0.022, "london_penetration_depth_nm": 88, "coherence_length_nm": 2500, "sommerfeld_coefficient_with_phonon_enhancement_mJ_per_K2_per_mol_of_formula_units": 14, "states_of_both_spins_at_fermi_level_per_eV_per_atom": 0.41, "plasma_energy_eV": 2.6, "root_mean_square_fermi_speed_1e6_m_per_s": 0.35, "coupling_weighted_logarithmic_mean_phonon_energy_meV": 16, "coupling_weighted_root_mean_square_phonon_energy_meV": 20, "lambda_times_mean_square_phonon_energy_meV2": 150, "phonon_energy_below_which_half_of_lambda_lies_meV": 14, "highest_phonon_energy_meV": 44}, "structure": {"cell": {"a": 20.845, "b": 5.68, "c": 7.825, "beta": 109.33}, "sites": [["Ca", "8f", 0.0676, 0.1336, 0.1736], ["Ca", "8f", 0.1695, 0.3754, 0.9068], ["Pd", "8f", 0.0616, 0.364, 0.5245], ["Pd", "8f", 0.2217, 0.1366, 0.3206], ["Si", "4e", 0, 0.6163, 0.25], ["Si", "8f", 0.1721, 0.1324, 0.5669]], "relaxed_in": "r²SCAN", "starting_structure": "a calculated one from the Materials Project"}, "ground_state": {"method": "r²SCAN", "program": "dft", "energy_above_hull_meV_per_atom": 0, "magnetic_order": "none"}, "notes_on_the_results": {"notes": ["The values aren't for the structure given, but for the one to which it relaxes again in PBEsol, where its volume is 2.5% smaller.", "The anisotropic transition temperature is from equations that let the gap vary over the Fermi surface, and follow the density of states away from the Fermi level. At a quarter of that temperature, the middle 90% of the states at the Fermi level have gaps of 0.019 to 0.031 meV, a spread of 45% of their mean. With a transition under 1 K, that spread is unsure, and isn't among the values."]}, "run_times": {"this_property": ["PBEsol single point (22 atoms, 24 k-points): 11 s on 4 vCPUs (AMD EPYC).", "PBEsol single point (22 atoms, 243 k-points): 18 s on 16 vCPUs (AMD EPYC).", "PBEsol relaxation (22 atoms, 96 k-points, 5 steps): 18 s on 16 vCPUs (AMD EPYC).", "PBEsol DFPT electron–phonon coupling with its ground state, Boltzmann resistivity and Eliashberg equations (22 atoms, 48 k-points, 6-point q-mesh, 1,296-point fine k- and q-mesh): 52 min on 60 vCPUs (Intel Xeon).", "Together these used 52 vCPU-hours."]}}